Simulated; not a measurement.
{"formula": "BaZn3", "space_group": "Cmcm", "property": "relaxed structure and formation energy", "method": {"name": "r²SCAN", "program": "dft", "known_error": "On alloys and other crystals with few anions or none in our tests, it missed measured formation enthalpies by 0.05 eV per atom and volumes by 1.5% on average. Its competing phases and elements may have used any of our builds. Put on one zero, their energies agreed within 0.13 meV per atom in nine of ten, but about one magnetic run in fifty ended in another state."}, "notes": ["A learned potential took the relaxation's first steps, and DFT finished it. No distortion of lower symmetry was looked for, except any that an order of spins or orbitals brings, so the crystal may be unstable against one.", "The hull is built from a list of measured and predicted phases of these elements, in the same method. Most of those were relaxed by a learned potential and then loosely by DFT, which in a few left the potential's cell as it was.", "The states at the Fermi level are averaged over about 0.1 eV.", "A label such as Zn1 counts that element's sites, in the structure's order.", "The formation energy is relative to bcc Ba and hcp Zn."], "values": {"formation_energy_eV_per_atom": -0.226, "energy_above_hull_meV_per_atom": 18, "cohesive_energy_eV_per_atom": 1.84, "band_gap_eV": 0.0, "states_at_fermi_level_per_eV_per_atom": 0.51, "unenhanced_sommerfeld_coefficient_mJ_per_K2_per_mol_of_atoms": 1.21, "density_g_per_cm3": 5.81, "volume_Å3_per_atom": 23.81, "magnetic_order": "none", "dimensions_of_bonding": 3, "is_polar": false, "nearest_neighbours_Å": {"Zn–Zn": 2.49, "Ba–Zn": 3.32}, "neighbours": {"Ba": "13 Zn at 3.32 to 3.73 Å and 4 Ba (2 at 3.78 and 2 at 4.25 Å)", "Zn1": "6 Zn (2 at 2.49 and 4 at 2.59 Å) and 3 Ba (1 at 3.32 and 2 at 3.45 Å)", "Zn2": "6 Zn at 2.49 to 2.75 Å and 5 Ba (1 at 3.60, 2 at 3.68 and 2 at 3.73 Å)"}, "lowest_mixture_of_other_formulas": [{"formula": "BaZn5", "space_group": "Cmcm", "share_of_atoms": 0.643, "formation_energy_eV_per_atom": -0.26, "structure_is_from": "the Materials Project"}, {"formula": "Ba2Zn3", "space_group": "Immm", "share_of_atoms": 0.357, "formation_energy_eV_per_atom": -0.215, "structure_is_from": "Alexandria"}], "energy_above_that_mixture_meV_per_atom": 18}, "structure": {"cell": {"a": 4.251, "b": 12.08, "c": 7.418}, "sites": [["Ba", "4c", 0, 0.031, 0.25], ["Zn", "4c", 0, 0.7558, 0.25], ["Zn", "8f", 0, 0.308, 0.0697]], "relaxed_in": "r²SCAN", "before_relaxation": {"source": "a calculated one from the Alexandria database", "space_group": "Cmcm", "cell": {"a": 4.308, "b": 12.176, "c": 7.487}, "sites": [["Ba", "4c", 0, 0.0365, 0.25], ["Zn", "4c", 0, 0.7595, 0.25], ["Zn", "8f", 0, 0.3171, 0.0675]]}}, "notes_on_the_results": {"notes": ["Another structure of this formula, one from OQMD in space group Pmmn, lies 4 meV per atom above the crystal, which counts as a tie, and its volume is about 2% larger.", "No lower state came from starting with parallel spins."]}, "run_times": {"relaxation_and_ground_state": ["The learned potential PET-MAD, first guess at the structure, which DFT may not use (8 atoms): 15 s on 4 vCPUs (AMD EPYC).", "r²SCAN single point, 5 runs (8 atoms): from 15 s (162 k-points, light settings) to 31 s (480 k-points) on 4 vCPUs (Intel Xeon), summing to 2.0 min.", "r²SCAN relaxation, 2 runs (8 atoms): 7 s (225 k-points, 6 steps) and 10 s (480 k-points, 5 steps) on 16 vCPUs (Intel Xeon).", "r²SCAN single point with band energies (8 atoms, 240 k-points, bands at 208 k-points): 12 s on 16 vCPUs (Intel Xeon).", "Together these used 17 vCPU-minutes."]}}